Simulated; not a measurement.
{"formula": "Li2PdIn", "space_group": "F-43m", "property": "Bader charges", "method": {"name": "r²SCAN, with Bader's analysis of the density", "program": "our DFT code", "known_error": "In our tests on over 100 crystals, our DFT code's and VASP's mean charges of an element differed by 0.01 e in the median, and by about 0.3 e at most, in perchlorates, where our DFT code's match a calculation with all the electrons."}, "notes": ["A Bader charge is not an oxidation state: in a salt it's usually smaller, and in an alloy it also counts how the atoms share the space.", "Our own script averages the atoms' charges, and gives any maximum of the density on a bond between two like atoms of a non-metal or metalloid to those atoms.", "Electrons between the atoms, as in an electride, count as an atom's unless the density has a maximum there."], "structure": {"cell": {"a": 6.356}, "sites": [["Li", "4a", 0, 0, 0], ["Li", "4c", 0.25, 0.25, 0.25], ["Pd", "4b", 0.5, 0.5, 0.5], ["In", "4d", 0.75, 0.75, 0.75]], "relaxed_in": "r²SCAN", "starting_structure": "a calculated one from the Materials Project"}, "values": {"mean_charges_e": {"Li": 0.85, "Pd": -1.39, "In": -0.31}, "mean_basin_volumes_Å3": {"Li": 3.6, "Pd": 29.7, "In": 27.2}}, "ground_state": {"method": "r²SCAN", "program": "our DFT code", "energy_above_hull_meV_per_atom": 0, "magnetic_order": "none"}, "run_times": {"this_property": ["Our DFT code, r²SCAN single point with Bader charges (4 atoms, 15×15×15 k-mesh): 7 s on 4 vCPUs (AMD EPYC)."]}}